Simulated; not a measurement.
{"formula": "Cs4NaAu3", "space_group": "Pmm2", "property": "optical response and colour of a metal", "method": {"name": "r²SCAN", "program": "dft", "known_error": "In our tests on 21 metals, its reflectance near 633 nm missed the measured one by 4 percentage points in the median, but by 19 to 28 in copper, TiN and AuAl₂, and in an earlier test by 38 in VN."}, "notes": ["The spectrum is that of independent particles, without local fields or spin–orbit coupling. The free electrons' damping isn't calculated, but taken as 0.1 eV. The transitions between bands are smeared by 0.1 eV, and their lifetimes, which would smooth peaks and dips, are left out.", "A reflectance is a flat surface's at normal incidence, and the colour is that of its mirror reflection in daylight. They and ε are means over polarisations. The film is free-standing and has that mean ε, and the sunlight is AM1.5G. The sphere is far smaller than the wavelength, and a value for a range is a mean over photon energy.", "r²SCAN puts the filled d bands of Au too high, so any transitions from them begin too low, in a true metal by some tenths of an eV."], "caution": "Some of these results are doubtful; see the notes after them.", "structure": {"cell": {"a": 5.14, "b": 5.19, "c": 13.53}, "sites": [["Cs", "1a", 0, 0, 0], ["Cs", "1b", 0, 0.5, 0.4461], ["Cs", "1c", 0.5, 0, 0.2499], ["Cs", "1d", 0.5, 0.5, 0.7777], ["Na", "1a", 0, 0, 0.6497], ["Au", "1b", 0, 0.5, 0.1789], ["Au", "1c", 0.5, 0, 0.539], ["Au", "1d", 0.5, 0.5, 0.0653]], "relaxed_in": "r²SCAN", "starting_structure": "a calculated one from the Alexandria database"}, "values": {"unscreened_plasma_energy_of_free_electrons_eV": null, "polarisation_of_plasmon_and_onset": "none, as they are those of the mean ε", "lowest_plasmon_eV": null, "interband_onset_eV": null, "reflectance_percent": {"450 nm": 21, "550 nm": 25, "633 nm": 25, "650 nm": 26}, "permittivity_at_633_nm": {"ε1": 2.6, "ε2": 5.3}, "interband_ε2": {"0.5 eV": 14, "0.75 eV": 11, "1 eV": 8.9, "1.25 eV": 7.8, "1.5 eV": 5.7, "2 eV": 5.2, "3 eV": 3.0, "5 eV": 3.2}, "colour_CIELAB": {"L*": 57, "a*": -1, "b*": 6, "C*": 6}, "sunlight_absorbed_by_an_opaque_piece_percent": 72, "daylight_through_a_10_nm_film_percent": 60, "width_of_hyperbolic_range_eV": 0.0, "absorption_of_a_small_sphere_in_water_um2_per_um3": {"400 to 700 nm": 21, "700 to 1350 nm": 11}, "mean_interband_ε2_from_800_to_2500_nm": 9.3}, "ground_state": {"method": "r²SCAN", "program": "dft", "energy_above_hull_meV_per_atom": 43, "magnetic_order": "none"}, "notes_on_the_results": {"notes": ["In this method it is a semimetal, whose few free carriers depend on how the Fermi level is smeared. Their plasma energy comes out about 1.1 eV (1.4 along a, 1.0 along b and 0.8 along c), which is too rough to count as a value, and the plasmon gets none either.", "Up to 8 eV, the mean ε₂ of the transitions between bands has a local peak of 4.3 at 4.0 eV. It is already over 1 at 0.3 eV, the lowest energy that is looked at, so no onset is given.", "At 633 nm, by axis, ε is 3.8 + 7.2i along a, 3.1 + 3.3i along b and 1.0 + 5.3i along c. Depending on the polarisation, it reflects 30% along a, 17% along b and 28% along c, a contrast of 13 points.", "The absorption of a small sphere of it in water has no strong, clear peak between 0.5 and 5 eV, but rises to 53 μm² per μm³ by 5 eV. The sphere's plasmon needs ε₁ near −3.5 and a small ε₂.", "From 2.39 eV to 3.62 eV, ε₁ is negative for one polarisation and positive for another, and that is the widest of several such stretches. But to count as hyperbolic it has to be larger in size than ε₂ in both, and no such range is 0.05 eV wide. Within that stretch it comes nearest at 3.12 eV, where ε is −1.6 + 3.9i along a, 3.6 + 1.5i along b and 3.7 + 2.3i along c."]}, "run_times": {"this_property": ["r²SCAN single point with independent-particle optics (8 atoms, 196 k-points, 98-point k-mesh for the optics, 146 bands, k·p interpolation between the k-points): 2.7 min on 4 vCPUs (Intel Xeon)."]}}